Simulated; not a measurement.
{"formula": "Cs2BaSn2Se4", "space_group": "C2/m", "property": "Mössbauer parameters", "of": {"nucleus": "119Sn"}, "method": {"name": "r²SCAN+rVV10", "program": "dft", "known_error": "In our tests its isomer shifts missed 27 measured ones by 0.12 mm/s on average, and its splittings were typically a quarter off, and too large for tin(II)."}, "notes": ["The parameters are for atoms at rest. Velocities are for the γ ray of 23.87 keV. The splitting has the sign of eQVzz, for the excited level's tabulated quadrupole moment Q of −132 mb (Stone, IAEA, INDC(NDS)-0833, 2021).", "The isomer shift is against CaSnO₃ or SnO₂, from the density at the nucleus by a straight line that is fitted to the measured shifts of 27 sites. How well it ranks similar crystals hasn't been tested.", "Spin–orbit coupling is left out, which can move the gradients at and beside Sn. In our tests it moved some heavy elements' by next to nothing, and Bi's in Bi₂Se₃ by over half."], "caution": "The crystal's structure or ground state is in some doubt; see the notes after the results.", "values": {"sites": {"Sn": {"isomer_shift_mm_per_s": 2.9, "quadrupole_splitting_mm_per_s": 1.03, "Vzz_1e21_V_per_m2": -12.3, "asymmetry": 0.15, "Vzz_axis": "at 33° to its shortest bond (to Se)"}}}, "structure": {"cell": {"a": 18.639, "b": 4.282, "c": 9.143, "beta": 118.42}, "sites": [["Cs", "4i", 0.1165, 0, 0.54], ["Ba", "2a", 0, 0, 0], ["Sn", "4i", 0.3014, 0, 0.9501], ["Se", "4i", 0.1929, 0, 0.243], ["Se", "4i", 0.449, 0, 0.2055]], "relaxed_in": "r²SCAN+rVV10", "starting_structure": "a calculated one from the Alexandria database"}, "ground_state": {"method": "r²SCAN+rVV10", "program": "dft", "energy_above_hull_meV_per_atom": 30, "magnetic_order": "none"}, "notes_on_the_results": {"notes": ["By Löwdin's projections, Sn's valence shell holds 1.62 s and 2.00 p electrons, of which the p orbital along the axis of Vzz holds 0.74 electrons, and the two across it 0.63 each on average. These counts move charge from anions to cations, so they compare only between sites with like neighbours, and to about 0.03 electron. In our tests an imbalance of under 0.2 electron followed the gradient poorly. In a few test crystals an s electron was worth about +3.6 mm/s of shift, and a p electron −0.4.", "The remaining notes are on the crystal's structure and ground state.", "At its size, the gap in r²SCAN+rVV10 is typically 20 to 40% too narrow, by our tests, and can be under half the real one."]}, "run_times": {"this_property": ["r²SCAN+rVV10 single point with electric field gradients (9 atoms, 135 k-points): 18 s on 16 vCPUs (Intel Xeon).", "r²SCAN+rVV10 single point (9 atoms, 135 k-points): 19 s on 16 vCPUs (Intel Xeon).", "Together these used 9.9 vCPU-minutes."]}}